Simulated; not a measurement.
{"formula": "Tl6Te3S", "space_group": "C2/m", "property": "optical response and colour of a metal", "method": {"name": "r²SCAN+rVV10", "program": "dft", "known_error": "In our tests on 21 metals, its reflectance near 633 nm missed the measured one by 4 percentage points in the median, but by 19 to 28 in copper, TiN and AuAl₂, and in an earlier test by 38 in VN."}, "notes": ["The spectrum is that of independent particles, without local fields or spin–orbit coupling. The free electrons' damping isn't calculated, but taken as 0.1 eV. The transitions between bands are smeared by 0.1 eV, and their lifetimes, which would smooth peaks and dips, are left out.", "A reflectance is a flat surface's at normal incidence, and the colour is that of its mirror reflection in daylight. They and ε are means over polarisations. The film is free-standing and has that mean ε, and the sunlight is AM1.5G. The sphere is far smaller than the wavelength, and a value for a range is a mean over photon energy."], "caution": "Some of these results are doubtful; see the notes after them.", "values": {"unscreened_plasma_energy_of_free_electrons_eV": null, "polarisation_of_plasmon_and_onset": "none, as they are those of the mean ε", "lowest_plasmon_eV": null, "interband_onset_eV": 0.46, "reflectance_percent": {"450 nm": 51, "550 nm": 51, "633 nm": 47, "650 nm": 47}, "permittivity_at_633_nm": {"ε1": 19, "ε2": 18}, "interband_ε2": {"0.5 eV": 1.7, "0.75 eV": 7.2, "1 eV": 7.1, "1.25 eV": 8.9, "1.5 eV": 12, "2 eV": 19, "3 eV": 19, "5 eV": 6.3}, "colour_CIELAB": {"L*": 76, "a*": -2, "b*": 0, "C*": 2}, "sunlight_absorbed_by_an_opaque_piece_percent": 54, "daylight_through_a_10_nm_film_percent": 20, "width_of_hyperbolic_range_eV": 0.0, "absorption_of_a_small_sphere_in_water_um2_per_um3": {"400 to 700 nm": 8.9, "700 to 1350 nm": 2.1}, "mean_interband_ε2_from_800_to_2500_nm": 7.8}, "structure": {"cell": {"a": 14.64, "b": 6.932, "c": 6.624, "beta": 105.86}, "sites": [["Tl", "4i", 0.3785, 0, 0.7661], ["Tl", "8j", 0.1452, 0.2522, 0.7732], ["Te", "2a", 0, 0, 0], ["Te", "4i", 0.168, 0, 0.381], ["S", "2d", 0, 0.5, 0.5]], "relaxed_in": "r²SCAN+rVV10", "starting_structure": "a calculated one from the Alexandria database"}, "ground_state": {"method": "r²SCAN+rVV10", "program": "dft", "energy_above_hull_meV_per_atom": 41, "magnetic_order": "none"}, "notes_on_the_results": {"notes": ["In this method it is a semimetal, whose few free carriers depend on how the Fermi level is smeared. Their plasma energy comes out about 0.5 eV (0.5 at 32° from a, 0.5 along b and 0.4 at 48° from c), which is too rough to count as a value, and the plasmon gets none either.", "Up to 8 eV, the mean ε₂ of the transitions between bands has a local peak of 23 at 2.2 eV. It first reaches 1 at 0.46 eV.", "At 633 nm, by axis, ε is 16 + 17i along a, 17 + 11i along b and 24 + 27i perpendicular to the ab plane. Depending on the polarisation, the reflectance runs from 42 to 57%, a contrast of 15 points.", "The absorption of a small sphere of it in water has no strong, clear peak between 0.5 and 5 eV, but rises to 85 μm² per μm³ by 5 eV. The sphere's plasmon needs ε₁ near −3.5 and a small ε₂.", "From 2.24 eV to 3.60 eV, ε₁ is negative for one polarisation and positive for another. But to count as hyperbolic it has to be larger in size than ε₂ in both, and no such range is 0.05 eV wide. Within that stretch it comes nearest at 3.10 eV, where ε is −5.3 + 16i at 34° from c and 5.7 + 18i along b.", "The remaining notes are on the crystal's structure and ground state.", "The ground state's bands, in r²SCAN+rVV10, touch or overlap only slightly, and that functional can close a real gap."]}, "run_times": {"this_property": ["r²SCAN+rVV10 single point with independent-particle optics (10 atoms, 192 k-points, 96-point k-mesh for the optics, 154 bands, k·p interpolation between the k-points): 54 s on 16 vCPUs (Intel Xeon)."]}}